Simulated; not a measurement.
{"reaction": "GaH2Me → GaHMe + H", "what": "Loss of H from dihydrido(methyl)gallium as a radical, in the gas", "ligands": {"Me": "methyl"}, "about": "Each species is calculated as one uncharged molecule in vacuum, in its lowest form found, whatever its form in a real solid, liquid or vapour. Molecules are chosen to fill series, and some have never been made.", "series": ["Loss of H from MH2Me as a radical, in the gas", "Loss of X from GaMeX2 as a radical, in the gas", "Loss of H from GaH2Z as a radical, in the gas", "Loss of H from GaHₙMe₃₋ₙ as a radical, in the gas"], "method": {"program": "The DFT code, in Gaussian basis sets, with all electrons and scalar relativity (X2C).", "structures": "Shapes, conformers and spins were searched with the learned potential OrbMol-v2. The lowest few of each spin were then relaxed in PBE0-D3(BJ), which also gave the harmonic vibrations. That used x2c-TZVPPall on C and H, and the energies' basis on other atoms.", "energies": "Single points on those structures, each with a search for lower electronic states, in x2c-TZVPPall (quadruple zeta from K on) with added diffuse functions, and with no counterpoise correction. Open shells are unrestricted, and so is a singlet where that lowers it. Each species has the spin that is lowest in ωB97M-V, which is the main method. ωB97M(2) is a double hybrid.", "CCSD(T)": "On restricted Hartree–Fock orbitals, in x2c-TZVPPall, plus MP2's change on going to x2c-QZVPPall with added diffuse functions. Hf to Hg instead have cc-pwCVTZ-PP and cc-pwCVQZ-PP, with core potentials. The valence is correlated, with any shells just under it, and the rest is frozen. It isn't extrapolated to a complete basis.", "thermal_terms": "An ideal gas at 1 bar, of rigid rotors with PBE0-D3(BJ)'s unscaled harmonic vibrations. The entropy of modes under about 100 cm⁻¹ is damped by Grimme's formula. Only one conformer counts, so entropies and free energies of floppy molecules are rough. All the methods share these terms, and the spin–orbit shift.", "charges_and_bond_orders": "Intrinsic charges and spin populations come from the DFT code's own form of intrinsic atomic orbitals, and bond orders are Wiberg–Mayer indices in similar orbitals.", "spin_orbit_coupling": "Only degenerate radicals' first-order lowering is counted, from their PBE0 orbitals, or for a free atom from the DFT code's built-in PBE atom."}, "check_against_measurements": "This reaction counts as unchecked, as the check had too few cases like it. On 36 measured main-group bond enthalpies (nearly all to H, halogens or alkyls, and none of them to Ga or In), ωB97M-V is off by a mean of 10 kJ/mol (3.1%), and passes the marks that were set beforehand.", "check_of_the_search": "Of 139 random reactions that were searched again, with 2.5 times the effort and other random starts, 0 of 263 species and 2 of 32 saddles came out over 4 kJ/mol lower. The largest fall in a barrier was 41 kJ/mol (13%). The reaction enthalpies moved by a mean of 0.1 kJ/mol (0.04%). That leaves out 1 whose repeat hadn't ended.", "products_less_reactants": {"enthalpy_at_298_K_kJ_per_mol": {"ωB97M-V": 336.8, "PBE0-D3(BJ)": 323.6, "r²SCAN-D4": 327.2, "ωB97M(2)": 339.0, "CCSD(T)": 341.3}, "agreement": "The 5 values agree on its sign. They span 18 kJ/mol, or 5% of ωB97M-V's.", "its_parts_kJ_per_mol": {"ωB97M-V electronic energy": 352.9, "spin–orbit shift": 0.0, "PBE0-D3(BJ) zero-point energy": -21.3, "heating to 298 K": 5.2}, "PBE0-D3(BJ)_entropy_at_298_K_J_per_mol_K": 117, "ωB97M-V_Gibbs_energy_at_1_bar_kJ_per_mol": {"298 K": 302, "500 K": 277, "700 K": 252}, "D3(BJ)_dispersion's_part_of_PBE0's_value_kJ_per_mol": 0.6}, "the_broken_bond_in_PBE0-D3(BJ)": {"ligand": "H", "distances_Å": {"Ga–H": 1.56}, "bond_order": 0.94, "relaxed_force_constant_N_per_m": 221, "ligand's_intrinsic_charge_e": -0.17, "ligand's_Bader_charge_e": -0.41, "electronic_energy_to_part_the_unrelaxed_fragments_kJ_per_mol": 341, "their_relaxation_afterwards_kJ_per_mol": {"the rest": -2, "the ligand": 0}}, "ceilings_on_the_rate": {"method": "A rough ceiling, as no path was searched: the equilibrium constant, times the rate at which the two products would rejoin if every collision of hard spheres 5 Å across did so, and at most kT/h. A barrier to rejoining, a change of spin or the need to line up makes the real rate lower, perhaps by powers of ten. It's the forward rate alone, in the high-pressure limit, so a small molecule at a reactor's pressure can be far slower, and a surface far faster. The rates aren't checked against measurements, and an error of 10 kJ/mol changes one 8-fold at 300 °C. The methods share their entropies, whose error can be tenfold too, and isn't in the spread.", "200 °C": {"log10_of_the_rate_per_s": {"ωB97M-V": -20.4, "PBE0-D3(BJ)": -18.9, "r²SCAN-D4": -19.3, "ωB97M(2)": -20.6, "CCSD(T)": -20.9}, "spread_across_methods_in_powers_of_ten": 1.9, "in_ωB97M-V": {"set_by": "the products' parting", "ΔH_kJ_per_mol": 339, "log10_of_the_prefactor_of_exp(−ΔH/RT)_per_s": 17.0}}, "300 °C": {"log10_of_the_rate_per_s": {"ωB97M-V": -13.9, "PBE0-D3(BJ)": -12.7, "r²SCAN-D4": -13.0, "ωB97M(2)": -14.1, "CCSD(T)": -14.3}, "spread_across_methods_in_powers_of_ten": 1.6, "in_ωB97M-V": {"set_by": "the products' parting", "ΔH_kJ_per_mol": 340, "log10_of_the_prefactor_of_exp(−ΔH/RT)_per_s": 17.1}}, "400 °C": {"log10_of_the_rate_per_s": {"ωB97M-V": -9.3, "PBE0-D3(BJ)": -8.3, "r²SCAN-D4": -8.6, "ωB97M(2)": -9.5, "CCSD(T)": -9.7}, "spread_across_methods_in_powers_of_ten": 1.4, "in_ωB97M-V": {"set_by": "the products' parting", "ΔH_kJ_per_mol": 340, "log10_of_the_prefactor_of_exp(−ΔH/RT)_per_s": 17.1}}}, "species": [{"species": "GaH2Me", "name": "dihydrido(methyl)gallium", "formula": "CH5Ga", "spin": "singlet", "starts_relaxed": {"by the learned potential": 24, "by DFT, until clearly higher": 3}, "in_PBE0-D3(BJ)": {"bonds_to_the_centre": [{"ligand": "H", "count": 2, "distances_Å": {"Ga–H": 1.56}, "bond_order": 0.94, "relaxed_force_constant_N_per_m": 221, "ligand's_intrinsic_charge_e": -0.17}, {"ligand": "Me", "count": 1, "distances_Å": {"Ga–C": 1.954}, "bond_order": 0.92, "relaxed_force_constant_N_per_m": 236, "ligand's_intrinsic_charge_e": -0.3}], "angles_degrees": {"C–Ga–H": [120, 121], "H–Ga–H": [119]}, "centre's_charge_e": {"intrinsic": 0.64, "Bader": 1.22}, "dipole_moment_D": 0.7, "highest_filled_level_eV": -8.03, "orbital_gap_eV": 6.65, "zero_point_energy_kJ_per_mol": 126.7, "entropy_at_298_K_J_per_mol_K": 279, "strongest_harmonic_infrared_bands_[cm⁻¹,km/mol]": [[578, 40], [740, 98], [776, 140], [787, 70], [1959, 419]], "atoms_Å": "Ga 0.000 0.000 0.000; H -0.813 -0.386 -1.274; H -0.731 0.032 1.377; C 1.892 0.467 -0.143; H 2.393 -0.119 -0.914; H 1.971 1.519 -0.435; H 2.420 0.346 0.803"}}, {"species": "GaHMe", "name": "hydrido(methyl)gallium", "formula": "CH4Ga", "spin": "doublet", "⟨S²⟩_in_ωB97M-V": 0.752, "starts_relaxed": {"by the learned potential": 24, "by DFT, until clearly higher": 3}, "in_PBE0-D3(BJ)": {"bonds_to_the_centre": [{"ligand": "H", "count": 1, "distances_Å": {"Ga–H": 1.59}, "bond_order": 0.93, "relaxed_force_constant_N_per_m": 186, "ligand's_intrinsic_charge_e": -0.16}, {"ligand": "Me", "count": 1, "distances_Å": {"Ga–C": 1.979}, "bond_order": 0.94, "relaxed_force_constant_N_per_m": 201, "ligand's_intrinsic_charge_e": -0.28}], "angles_degrees": {"C–Ga–H": [120]}, "centre's_charge_e": {"intrinsic": 0.43, "Bader": 0.78}, "centre's_intrinsic_spin_population": 0.8, "dipole_moment_D": 0.75, "highest_filled_level_eV": -5.21, "orbital_gap_eV": 3.11, "zero_point_energy_kJ_per_mol": 105.5, "entropy_at_298_K_J_per_mol_K": 281, "strongest_harmonic_infrared_bands_[cm⁻¹,km/mol]": [[470, 34], [533, 30], [775, 64], [1793, 300], [3120, 10]], "atoms_Å": "Ga 0.000 0.000 0.000; H -0.397 1.493 0.377; C 0.918 -1.139 1.333; H 0.283 -1.217 2.220; H 1.138 -2.137 0.959; H 1.850 -0.649 1.626"}}, {"species": "H", "name": "hydrogen atom", "formula": "H", "smiles": "[H]", "spin": "doublet", "⟨S²⟩_in_ωB97M-V": 0.75}], "run_times": ["search over shapes, conformers and spins, with the learned potential OrbMol-v2, 2 runs (6 to 7 atoms): 25 to 47 s each on 4 vCPUs (AMD EPYC).", "PBE0-D3(BJ) relaxations and vibrations, in the DFT code, 3 runs (1 to 7 atoms): 4 to 102 s each on 4 vCPUs (AMD EPYC, Intel Xeon).", "single points in four functionals, with PBE0's charges and bond orders, in the DFT code, 3 runs (1 to 7 atoms): 7 to 63 s each on 4 vCPUs (AMD EPYC, Intel Xeon).", "CCSD(T) in a triple-zeta basis, and MP2 in a quadruple-zeta one, in the DFT code, 2 runs (6 to 7 atoms): 10 to 20 s each on 8 vCPUs (AMD EPYC, Intel Xeon).", "CCSD(T) in a triple-zeta basis, and MP2 in a quadruple-zeta one, in the DFT code (1 atoms): 2 s on 4 vCPUs (AMD EPYC).", "PBE0-D3(BJ) single points of the two unrelaxed fragments, in the DFT code (6 atoms): 6 s on 4 vCPUs (AMD EPYC)."]}